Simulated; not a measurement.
{"formula": "GeSe2", "space_group": "I-42d", "property": "a dopant's or impurity's charge states, levels and formation energy", "of": {"defect": "N on Se's site"}, "series": ["Guests on Se's site in GeSe2 (I-42d)", "N on Se's site in different crystals"], "results": {"r²SCAN+rVV10": {"method": {"name": "r²SCAN+rVV10 supercell at one k-point, searched from several starting structures in PBEsol, corrected for its size, and set against HSE06's band edges, with the energies of the states that are stable or nearly so from a larger supercell of 96 atoms", "program": "VASP 6.6.1 for the supercells and the alignment of the band edges, and our DFT code for the host's permittivities, gap in HSE06 and competing phases, with our own scripts for the search, the relaxations and the size correction", "known_error": "As it's run here, 23 levels of single acceptors were 0.20 eV from measured ones on average, or 48% of their mean depth, and mostly too deep. It gave no value for 1 more, which may be the harder ones. The tests of the method as it's run here weren't blind: the calculation, and our rules for which values count, were refined after results on those cases had been seen, though nothing was fitted to them. With earlier builds and no larger supercell, a blind test missed our pass mark on 15 acceptors, whose depths were 0.20 eV from measured ones on average (75% of the mean depth), and mostly too large. Localised holes have come out as much as 0.8 eV too deep, which for Zn in Ga₂O₃ was 108% of the measured depth. Formation energies were checked only for 8 interstitial 3d metals in Si, and were 0.43 eV (16%) from measured ones on average, and mostly too low.", "formation_energies": "They are VASP's, all raised by 0.04 eV, which is our DFT code's difference from it on single points at a charge of −1, each with its own elements. That is because VASP's PAW files here are lighter."}, "values": {"host_band_gap_in_HSE06_eV": 2.38, "stable_charges": [0, -1], "further_charges_may_be_stable": true, "transition_levels": [{"charges": "0/-1", "rests_on": "the carrier's orbital in the distorted cell without it, which avoids self-interaction", "above_valence_band_eV": 0.55, "below_conduction_band_eV": 1.82, "kind": "hole localised at the defect"}], "formation_energy_with_fermi_level_at_valence_band_top_eV": {"+1": 3.17, "0": 3.08, "-1": 3.63}, "formation_energy_with_fermi_level_in_mid_gap_eV": null, "growth_for_these_energies": {"favours_the_defect": "most", "chemical_potentials_from_elements_at_0_K_eV": {"N": -1.03, "Se": -0.42}, "in_equilibrium_with": ["N₂ gas at 1000 K and 1 bar", "solid GeSe from Alexandria"]}, "unpaired_electrons": {"0": 1, "-1": 0}, "capture_of_a_carrier": {"charge_before": 0, "captures": "electron", "zero_phonon_line_eV": 1.82, "relaxation_energy_eV": 0.38, "mean_phonon_energy_meV": 34, "huang_rhys_factor": 11.3, "classical_barrier_to_nonradiative_capture_eV": 1.35, "emission_peak_if_radiative_eV": 1.44, "emission_width_at_300_K_eV": 0.35}}, "bader_charges": {"method": "Bader's partition of r²SCAN+rVV10's density in our DFT code, on VASP's structures and spins, in units of e. They are usually much smaller than formal charges.", "by_the_cell's_charge": {"−1": {"guest": -1.4, "atom_that_it_replaces": -0.5, "nearest_neighbours": [{"element": "Ge", "count": 2, "mean_charge": 1.34, "in_the_perfect_crystal": 1.01}]}}}, "second_code": {"method": "Our DFT code repeated the stable states in r²SCAN+rVV10 as single points on VASP's structures and spins, with its own PAW files and its own energies of the elements. It then searched each for a lower electronic state, with the spin free and the atoms held. The structures, the band edges, any change in a larger supercell and any hydrogen-like estimate are taken from the first calculation, so those aren't checked. For a localised carrier only the closed shell at its structure was repeated, since its energy is taken from that.", "levels_above_valence_band": {"(0/−1)": {"VASP_eV": 0.55, "dft_eV": 0.51, "difference_as_percent_of_the_gap": -1.6}}, "search_by_charge": {"−1": "It found no state more than 0.05 eV lower."}}}, "HSE06": {"method": {"name": "HSE06 supercell at one k-point, with the atoms relaxed from where r²SCAN+rVV10 left them after a search in PBEsol, and corrected for its size, with r²SCAN+rVV10's changes of energy in a larger supercell of 96 atoms", "program": "Our DFT code, after the semilocal runs in VASP 6.6.1, with our own scripts for the search, the relaxations and the size correction", "known_error": "As it's run here, 22 levels of single acceptors were 0.12 eV from measured ones on average, or 29% of their mean depth. It gave no value for 2 more, which may be the harder ones. The tests of the method as it's run here weren't blind: the calculation, and our rules for which values count, were refined after results on those cases had been seen, though nothing was fitted to them. It usually binds a localised hole less deeply than the study in r²SCAN does."}, "values": {"host_band_gap_eV": 2.44, "stable_charges": [1, 0, -1], "further_charges_may_be_stable": true, "transition_levels": [{"charges": "+1/0", "above_valence_band_eV": 0.11, "below_conduction_band_eV": 2.33}, {"charges": "0/-1", "above_valence_band_eV": 0.54, "below_conduction_band_eV": 1.91}], "capture_of_a_carrier": {"charge_before": 0, "captures": "electron", "zero_phonon_line_eV": 1.91, "relaxation_energy_eV": 0.51, "mean_phonon_energy_meV": 37, "huang_rhys_factor": 13.7, "classical_barrier_to_nonradiative_capture_eV": 0.97, "emission_peak_if_radiative_eV": 1.4, "emission_width_at_300_K_eV": 0.41}}}, "DD-RSH-CAM": {"method": {"name": "DD-RSH-CAM supercell at one k-point, with the atoms relaxed from where r²SCAN+rVV10 left them after a search in PBEsol, and corrected for its size, with r²SCAN+rVV10's changes of energy in a larger supercell of 96 atoms", "program": "Our DFT code, after the semilocal runs in VASP 6.6.1, with our own scripts for the search, the relaxations and the size correction", "known_error": "As it's run here, 20 levels of single acceptors were 0.53 eV from measured ones on average, or 122% of their mean depth, and mostly too deep. We count that as a miss. It gave no value for 4 more, which may be the harder ones. The tests of the method as it's run here weren't blind: the calculation, and our rules for which values count, were refined after results on those cases had been seen, though nothing was fitted to them. Localised holes have come out over 1 eV too deep, which for Li in MgO is over 150% of the measured depth."}, "values": {"host_band_gap_eV": 2.85, "stable_charges": [2, 1, 0, -1], "further_charges_may_be_stable": true, "transition_levels": [{"charges": "+2/+1", "above_valence_band_eV": 0.01, "below_conduction_band_eV": 2.84}, {"charges": "+1/0", "above_valence_band_eV": 0.13, "below_conduction_band_eV": 2.72}, {"charges": "0/-1", "above_valence_band_eV": 0.89, "below_conduction_band_eV": 1.96}], "capture_of_a_carrier": {"charge_before": 0, "captures": "electron", "zero_phonon_line_eV": 1.96, "relaxation_energy_eV": 0.58, "mean_phonon_energy_meV": 38, "huang_rhys_factor": 15.4, "classical_barrier_to_nonradiative_capture_eV": 0.81, "emission_peak_if_radiative_eV": 1.38, "emission_width_at_300_K_eV": 0.44}}}}, "agreement": "The functionals r²SCAN+rVV10, HSE06 and DD-RSH-CAM agree that this defect can turn negative (an acceptor level), but not on whether it can also turn positive (a donor level): in r²SCAN+rVV10 it is stable at a charge of 0 and −1; in HSE06 at +1, 0 and −1; in DD-RSH-CAM at +2, +1, 0 and −1. A level counts here however deep it is, and needn't dope the crystal. Further charges may be stable in each. Of the levels that can be compared, (0/−1) differs most: r²SCAN+rVV10, HSE06 and DD-RSH-CAM put it 23%, 22% and 31% of the way up their gaps, and differ by 9% of the gap. These results aren't independent: the hybrids start from r²SCAN+rVV10's structures and spins, or from each other's, and try no other charge, and r²SCAN+rVV10 takes HSE06's band edges.", "explaining_quantities": {"about": "These are for the first supercell, and the charges that came out stable, except those whose energy is only an estimate. Each functional relaxes from the last one's structure, and stops once it's predicted to gain under 8 meV more (16 in r²SCAN, after its first step), so distances may be a few hundredths of an Å off its own minimum, or still the last one's. One k-point can split bonds that should be equal, by as much as 6% for a soft centre in a narrow gap, and so a splitting of that size doesn't show a real distortion. A guest's move off its site may be false too. Orbitals are Kohn–Sham ones at the supercell's one k-point, which misses the band edges, and count from that functional's own valence-band top with no correction for the cell's charge, so they aren't transition levels. The nearest atoms needn't all be bonded.", "host_band_edges_on_r²SCAN+rVV10's_structure_with_the_mean_potentials_aligned": {"r²SCAN+rVV10": {"valence_band_top_eV": 0.0, "conduction_band_bottom_eV": 1.8}, "HSE06": {"valence_band_top_eV": -0.28, "conduction_band_bottom_eV": 2.09}}, "host_static_permittivity_in_r²SCAN_principal_values": [9.4, 9.4, 10.5], "r²SCAN+rVV10": {"moments_and_shares": "within VASP's atomic spheres", "nearest_atoms_of_the_replaced_atom_Å": {"Ge": [2.37, 2.37]}, "by_charge": {"0": {"nearest_atoms_Å": {"Ge": [1.85, 1.85]}, "guest_off_its_site_Å": 0.65, "largest_move_of_a_host_atom_Å": 0.28, "percent_of_the_trapped_carrier_on_the_guest": 57}, "-1": {"no_atom_moved_in_this_functional": true, "nearest_atoms_Å": {"Ge": [1.79, 1.79]}, "guest_off_its_site_Å": 0.48, "largest_move_of_a_host_atom_Å": 0.34, "the_cell's_moment_μB": 0, "highest_filled_orbital": {"eV": -0.05, "percent_on_the_guest": 15}, "lowest_empty_orbital": {"eV": 2.14, "percent_on_the_guest": 0}}}}, "HSE06": {"moments_and_shares": "Hirshfeld's and Voronoi's, in our DFT code", "nearest_atoms_of_the_replaced_atom_Å": {"Ge": [2.36, 2.36]}, "by_charge": {"+1": {"nearest_atoms_Å": {"Ge": [1.87, 1.9], "Se": [1.88]}, "guest_off_its_site_Å": 1.01, "largest_move_of_a_host_atom_Å": 1.65, "the_cell's_moment_μB": 0, "highest_filled_orbital": {"eV": 0.0, "percent_on_the_guest": 5}, "lowest_empty_orbital": {"eV": 1.95, "percent_on_the_guest": 1}}, "0": {"nearest_atoms_Å": {"Ge": [1.85, 1.85]}, "guest_off_its_site_Å": 0.68, "largest_move_of_a_host_atom_Å": 0.27, "the_cell's_moment_μB": 1, "moment_on_the_guest_μB": 0.73, "highest_filled_orbital": {"eV": -0.17, "percent_on_the_guest": 1}, "lowest_empty_orbital": {"eV": 1.05, "percent_on_the_guest": 61}}, "-1": {"nearest_atoms_Å": {"Ge": [1.78, 1.78]}, "guest_off_its_site_Å": 0.48, "largest_move_of_a_host_atom_Å": 0.35, "the_cell's_moment_μB": 0, "highest_filled_orbital": {"eV": -0.09, "percent_on_the_guest": 5}, "lowest_empty_orbital": {"eV": 2.8, "percent_on_the_guest": 0}}}}, "DD-RSH-CAM": {"moments_and_shares": "Hirshfeld's and Voronoi's, in our DFT code", "nearest_atoms_of_the_replaced_atom_Å": {"Ge": [2.36, 2.36]}, "by_charge": {"+2": {"nearest_atoms_Å": {"Se": [1.8], "Ge": [1.9, 1.95]}, "guest_off_its_site_Å": 1.05, "largest_move_of_a_host_atom_Å": 1.67, "the_cell's_moment_μB": 1, "moment_on_the_guest_μB": 0.21, "highest_filled_orbital": {"eV": -0.12, "percent_on_the_guest": 1}, "lowest_empty_orbital": {"eV": 1.05, "percent_on_the_guest": 16}}, "+1": {"nearest_atoms_Å": {"Ge": [1.86, 1.89], "Se": [1.87]}, "guest_off_its_site_Å": 1.02, "largest_move_of_a_host_atom_Å": 1.66, "the_cell's_moment_μB": 0, "highest_filled_orbital": {"eV": 0.01, "percent_on_the_guest": 4}, "lowest_empty_orbital": {"eV": 2.35, "percent_on_the_guest": 1}}, "0": {"nearest_atoms_Å": {"Ge": [1.85, 1.85]}, "guest_off_its_site_Å": 0.7, "largest_move_of_a_host_atom_Å": 0.27, "the_cell's_moment_μB": 1, "moment_on_the_guest_μB": 0.79, "highest_filled_orbital": {"eV": -0.17, "percent_on_the_guest": 0}, "lowest_empty_orbital": {"eV": 1.77, "percent_on_the_guest": 59}}, "-1": {"nearest_atoms_Å": {"Ge": [1.76, 1.76]}, "guest_off_its_site_Å": 0.5, "largest_move_of_a_host_atom_Å": 0.36, "the_cell's_moment_μB": 0, "highest_filled_orbital": {"eV": -0.1, "percent_on_the_guest": 2}, "lowest_empty_orbital": {"eV": 3.23, "percent_on_the_guest": 0}}}}}, "structure": {"host": {"relaxed_in": "r²SCAN+rVV10", "relaxed_by": "our DFT code", "cell": {"a": 5.793, "c": 9.642}, "sites": [["Ge", "4a", 0, 0, 0], ["Se", "8d", 0.2477, 0.25, 0.125]], "starting_structure": "a calculated one from the Materials Project"}, "defect_in_r²SCAN+rVV10": {"supercell_vectors_Å": [[-11.586, 0.0, 0.0], [0.0, -11.586, 0.0], [-5.793, -5.793, 9.642]], "the_16_nearest_atoms_from_the_guest_by_charge_Å": {"0": [["Ge", -0.83, -1.08, -1.25], ["Ge", -0.84, 1.36, 0.93], ["Se", -2.34, 0.09, 2.3], ["Se", -2.25, -2.62, -0.09], ["Se", -2.32, 0.21, -2.59], ["Se", 0.61, -2.57, -2.41], ["Se", 0.61, 2.84, 2.09], ["Se", 0.64, -2.74, 2.26], ["Se", -2.25, 2.95, -0.17], ["Se", 0.62, 3.04, -2.55], ["Se", 3.55, 0.11, 2.28], ["Ge", 2.06, 1.54, 3.43], ["Se", 3.53, 0.18, -2.53], ["Ge", -0.82, -4.16, 1.04], ["Ge", 2.08, -1.25, -3.72], ["Se", 3.54, -2.76, -0.16]], "-1": [["Ge", -0.89, 1.19, 1.0], ["Ge", -0.9, -1.18, -1.01], ["Se", -2.45, -0.03, 2.41], ["Se", -2.47, 0.03, -2.4], ["Se", 0.46, -2.71, -2.25], ["Se", 0.48, 2.71, 2.24], ["Se", -2.38, 2.85, 0.05], ["Se", -2.38, -2.86, -0.06], ["Se", 0.5, 2.88, -2.37], ["Se", 0.49, -2.89, 2.37], ["Se", 3.42, 0.03, -2.43], ["Se", 3.43, -0.04, 2.44], ["Ge", 1.93, 1.41, 3.57], ["Ge", 1.93, -1.42, -3.57], ["Se", 3.39, 2.89, 0.02], ["Se", 3.4, -2.9, -0.01]]}}}, "notes": {"on all the methods": ["Charges from +3 to −1 were calculated, in a supercell of 48 atoms whose images lie 11.6 Å apart. There, at one mean-value k-point, away from Γ, VASP relaxed 92 defect structures with PBEsol, and then, with r²SCAN+rVV10, the best at each charge that the defect held. A relaxation stops, often at its first step in the second functional, once it is predicted to gain under 4 meV more in the first or 8 meV in the second (16 after its first step), and that gain is counted. One that runs out of steps may have up to 50 meV left. The size correction (after Kumagai and Oba) uses a static permittivity of 9.4 to 10.5 by axis. Of the structures in PBEsol, 48 began from random distortions, at charges of +2, +1, 0 and −1, and eight of these came to no usable end. Where PBEsol left other forms near the best there, the lowest few were relaxed in r²SCAN+rVV10 too. Last, six in PBEsol began from the best structure of a nearby charge. That stage found no clearly lower state that is counted. Since the first supercell's size can decide between close structures, two more of them, at a charge of +1, were relaxed in r²SCAN+rVV10 in a larger one too. No clearly lower state came of that.", "Only the nearest neighbours are listed, so longer bonds may be left out.", "Every value leaves out spin–orbit coupling, which in r²SCAN+rVV10 narrows the host's gap by 0.06 eV (4%).", "The host was relaxed with its symmetry kept. On a coarser k-mesh that both codes took, VASP's gap with the supercell's PAW files differs from our DFT code's in HSE06 by +0.000 eV (+0.0%), and in DD-RSH-CAM by −0.019 eV (−0.7%).", "DD-RSH-CAM's share of exact exchange comes from the electronic permittivity in r²SCAN, and wasn't made self-consistent. Fitted to the screening in the random-phase approximation on r²SCAN's bands, its inverse range is 1.19 Å⁻¹.", "The search can still miss a lower structure. In 91 settled defects of a random sample, twelve further random starting structures at each charge that they held lowered the least energy at some Fermi level by over 0.1 eV in 11, in r²SCAN's first supercell. The median of those falls was 0.4 eV (17% of the gap), and the largest 1.9 eV. Counting unstable charges too, 27 of 424 states fell by over 0.1 eV. This record's values include no such further random structures.", "To scale any error here, 0.1 eV is 4.2% of this crystal's gap in HSE06. The tests and other runs of ours that the methods' notes cite mostly used earlier builds of the programs."], "on r²SCAN+rVV10": ["Aligned by the mean electrostatic potential, HSE06's valence-band top lies 0.28 eV below r²SCAN+rVV10's, and its conduction-band bottom 0.29 eV above r²SCAN+rVV10's, whose gap is 1.80 eV with the supercell's settings. Unless it is said below, a deep level stays put while those edges move, so its depth changes by that edge's shift.", "With r²SCAN+rVV10, VASP also relaxed the states that are stable or nearly so in a larger supercell, of 96 atoms whose images lie 15.1 Å apart, and corrected them likewise. That changed their energies by −0.01 eV at +1, −0.09 eV at 0 with the hole trapped and −0.02 eV at −1. The results include those changes, while the structures and the relaxation that follows a capture are the first cell's. Any other charge takes the change of the nearest one that was repeated without a trapped carrier. Counting from the valence-band top, the first cell alone gave (0/−1) at 0.48 eV.", "At the level (0/−1) the hole is localised on a single N (one with 2 Ge neighbours). Its energy is taken from the orbital that it empties, in the distorted cell with that orbital filled, since r²SCAN would spread it out, and moves with the valence-band top from r²SCAN to HSE06. It isn't known whether the defect can turn positive, since no starting structure put a second hole into the first one's distortion.", "At a charge of −1, it has 2 Ge at 1.79 Å, where Se had 2 Ge at 2.37 Å, and lies 0.5 Å off the site. At a charge of 0 the defect has the localised hole. 57% of its orbital is on one N, with 14% on one Se nearby. The N's 2 bonds to Ge, of 1.79 Å, lengthen by 0.06 Å. The N moves 0.22 Å relative to those neighbours.", "At a charge of +1 it or the atoms near it can rearrange, but the best such structure that was found misses being stable by 0.10 eV where it comes nearest: it has 1 Se at 1.88 Å and 2 Ge at 1.89 to 1.92 Å, where Se had 2 Ge at 2.37 Å, and lies 1.0 Å off the site, and one Se atom has moved 1.6 Å towards the defect's site.", "At a charge of 0 the defect can capture an electron from the conduction-band bottom, which frees 1.82 eV. The atoms then move, by 2.8 amu^½ Å in mass-weighted distance, and give 0.38 eV to phonons, so the emission peaks at 1.44 eV. Of that relaxation, 0.07 eV is the correction for the cell's size, mostly for the ions' polarisation beyond it. The motion and its forces are only those within the cell. By the forces that set off that motion, the phonons' mean energy is 34 meV, and so the Huang–Rhys factor is 11. That makes the band 0.27 eV wide at half its height in the cold, and 0.35 eV at 300 K. The two states' parabolas cross 1.3 eV up, which is the classical barrier to capture without light. Any error in HSE06's gap passes into these energies. Stiff modes rule the phonons' mean energy, so the Huang–Rhys factor is a lower bound. In our tests of an earlier version of this method in GaN, emission peaks were 0.15 to 0.9 eV too low, or 4 to 26% of its gap.", "The search stops at a charge of −1, though the defect may have room for more electrons. So a level may be missing, and the formation energy too high where the Fermi level is high. Runs beyond it were made, but some didn't settle or moved atoms too far out for this cell.", "These numbers aren't settled, and are only for information. In mid-gap the formation energy came out at 2.44 eV.", "N₂ is taken as no richer than at 1000 K and 1 bar, and all else is at 0 K.", "The chemical potentials rest on energies at 0 K in r²SCAN+rVV10, by our DFT code, of the elements, the host and any competing phases, each relaxed within its symmetry and searched for lower magnetic states in small cells. Those phases were picked from lists of known and predicted crystals by earlier calculations and learned potentials' estimates, so one may have been missed. Unmeasured cells that seem to be only the host with a little of the guest weren't counted."], "on HSE06": ["Our DFT code then relaxed the perfect cell and six of the defect's structures in HSE06, on the same lattice but without dispersion forces. The perfect cell's atoms moved by up to 0.03 Å, which gained 0.05 eV, and the defect's structures were given the same moves beforehand. The valence-band top and the gap of 2.44 eV are HSE06's by our DFT code for the crystal's own cell, whose atoms were relaxed likewise, but on a k-mesh and with its symmetry kept. That widened the gap by 0.07 eV.", "At each structure's end our DFT code searched for a lower electronic state, with the net spin free. The atoms were held in that search, so it can miss a state that is lower only once they have moved. For the states that count it found none more than 0.03 eV lower.", "With r²SCAN+rVV10, VASP also relaxed the states that are stable or nearly so in a larger supercell, of 96 atoms whose images lie 15.1 Å apart, and corrected them likewise. That changed their energies by −0.01 eV at +1, −0.09 eV at 0 and −0.02 eV at −1. HSE06 wasn't run in that cell, and its energies at those charges are given the same changes. Any other charge takes the change of the nearest one that was repeated without a trapped carrier. Where its own hole is spread and not trapped, that state takes the change of the one without it.", "As the Fermi level rises through the gap, the defect's charge goes from +1 to 0, then −1. (+1/0) lies 0.11 eV above the valence-band top and 2.33 eV below the conduction-band bottom. (0/−1) lies 0.54 eV above the valence-band top and 1.91 eV below the conduction-band bottom.", "Counting from the valence-band top, the study from r²SCAN+rVV10's energies, in HSE06's gap of 2.38 eV on r²SCAN's structure, has (0/−1) at 0.55 eV. That study's energy at a charge of 0 isn't plain r²SCAN's, whose self-interaction tends to spread a carrier. The trapped hole's energy is taken from its orbital, as calculated in the same structure without that carrier.", "At a charge of −1, it has 2 Ge at 1.78 Å, where Se had 2 Ge at 2.35 Å, and lies 0.5 Å off the site. At a charge of 0, with one unpaired electron and 74% of the atoms' spin on one N, it has 2 Ge at 1.85 Å, where Se had 2 Ge at 2.35 Å, and lies 0.7 Å off the site. At a charge of +1, it has 2 Ge at 1.87 to 1.90 Å and 1 Se at 1.88 Å, where Se had 2 Ge at 2.35 Å, and lies 1.0 Å off the site, and one Se atom has moved 1.7 Å towards the defect's site.", "The defect's own relaxation in HSE06 gained 0.11 eV at +3, 0.10 eV at +2, 0.05 eV at +1, 0.02 eV at 0 and 0.01 eV at −1. With self-interaction taken out, the study in r²SCAN traps a hole 0.55 eV from the valence-band top, at a charge of 0. Methods can differ by half an eV or more on such a carrier, even on one structure.", "At a charge of 0 the defect can capture an electron from the conduction-band bottom, which frees 1.91 eV. The atoms then move, by 2.8 amu^½ Å in mass-weighted distance, and give 0.51 eV to phonons, so the emission peaks at 1.40 eV. Of that relaxation, 0.07 eV is the correction for the cell's size, mostly for the ions' polarisation beyond it. The motion and its forces are only those within the cell. By the forces that set off that motion, the phonons' mean energy is 37 meV, and so the Huang–Rhys factor is 14. That makes the band 0.32 eV wide at half its height in the cold, and 0.41 eV at 300 K. The two states' parabolas cross 0.97 eV up, which is the classical barrier to capture without light. Any error in HSE06's gap passes into these energies. Stiff modes rule the phonons' mean energy, so the Huang–Rhys factor is a lower bound. This hybrid's light, as it's calculated here, wasn't checked against measurement.", "At a charge of +1 even the tetrahedra far from the defect turn, though they keep their bonds, so the energy there depends more than usual on the cell's size. The search stops at a charge of −1, though the defect may have room for more electrons. So a level may be missing where the Fermi level is high. Runs beyond it were made, but some didn't settle or moved atoms too far out for this cell.", "No starting structure put a second hole into the first one's distortion, so a state with two may lie lower than any here, which would deepen its level or add one.", "The level (+1/0) lies so near the valence-band top that the charge +1 may not be stable. HSE06 often makes so wide a gap too narrow, by a few tenths of an eV or, in the widest, by over 2 eV, so levels may lie further from one edge or both than is given, and one just inside the true gap may be missed."], "on DD-RSH-CAM": ["Our DFT code then relaxed the perfect cell and six of the defect's structures in DD-RSH-CAM, on the same lattice but without dispersion forces. The perfect cell's atoms moved by up to 0.02 Å, which gained 0.07 eV, and the defect's structures were given the same moves beforehand. The valence-band top and the gap of 2.85 eV are DD-RSH-CAM's by our DFT code for the crystal's own cell, whose atoms were relaxed likewise, but on a k-mesh and with its symmetry kept. That widened the gap by 0.09 eV. DD-RSH-CAM's share of exact exchange falls from 100% at short range to 14% at long range, which is the inverse of the crystal's electronic permittivity, and is half way between at 0.4 Å.", "At each structure's end our DFT code searched for a lower electronic state, with the net spin free. The atoms were held in that search, so it can miss a state that is lower only once they have moved. For the states that count it found none more than 0.03 eV lower.", "With r²SCAN+rVV10, VASP also relaxed the states that are stable or nearly so in a larger supercell, of 96 atoms whose images lie 15.1 Å apart, and corrected them likewise. That changed their energies by −0.01 eV at +1, −0.09 eV at 0 and −0.02 eV at −1. DD-RSH-CAM wasn't run in that cell, and its energies at those charges are given the same changes. Any other charge takes the change of the nearest one that was repeated without a trapped carrier. Where its own hole is spread and not trapped, that state takes the change of the one without it.", "As the Fermi level rises through the gap, the defect's charge goes from +2 to +1, then 0, then −1. (+2/+1) lies 0.01 eV above the valence-band top and 2.84 eV below the conduction-band bottom. (+1/0) lies 0.13 eV above the valence-band top and 2.72 eV below the conduction-band bottom. (0/−1) lies 0.89 eV above the valence-band top and 1.96 eV below the conduction-band bottom.", "Counting from the valence-band top, the study from r²SCAN+rVV10's energies, in HSE06's gap of 2.4 eV, has (0/−1) at 0.55 eV. That puts (0/−1) 1.82 eV below HSE06's conduction-band bottom. That study's energy at a charge of 0 isn't plain r²SCAN's, whose self-interaction tends to spread a carrier. The trapped hole's energy is taken from its orbital, as calculated in the same structure without that carrier.", "At a charge of −1, it has 2 Ge at 1.76 Å, where Se had 2 Ge at 2.36 Å, and lies 0.5 Å off the site. At a charge of 0, with one unpaired electron and 78% of the atoms' spin on one N, it has 2 Ge at 1.85 Å, where Se had 2 Ge at 2.36 Å, and lies 0.7 Å off the site. At a charge of +1, it has 2 Ge at 1.86 to 1.89 Å and 1 Se at 1.87 Å, where Se had 2 Ge at 2.36 Å, and lies 1.0 Å off the site, and one Se atom has moved 1.7 Å towards the defect's site. At a charge of +2, with one unpaired electron and 70% of the atoms' spin on one Se and one N, it has 1 Se at 1.80 Å and 2 Ge at 1.90 to 1.95 Å, where Se had 2 Ge at 2.36 Å, and lies 1.1 Å off the site, and one Se atom has moved 1.7 Å towards the defect's site.", "At a charge of +3 it can rearrange, but the best such structure that was found misses being stable by 0.52 eV where it comes nearest: it has 1 Se at 1.71 Å and 1 Ge at 1.75 Å, where Se had 2 Ge at 2.36 Å (of which 1 Ge is now 5.89 Å away), and lies 2.7 Å off the site, and one Se atom has moved 1.2 Å off its site, and two Se have formed a bond of 2.65 Å.", "The defect's own relaxation in DD-RSH-CAM gained 0.13 eV at +3, 0.12 eV at +2, 0.06 eV at +1, 0.02 eV at 0 and 0.02 eV at −1. With self-interaction taken out, the study in r²SCAN traps a hole 0.55 eV from the valence-band top, at a charge of 0. Methods can differ by half an eV or more on such a carrier, even on one structure.", "At a charge of 0 the defect can capture an electron from the conduction-band bottom, which frees 1.96 eV. The atoms then move, by 2.9 amu^½ Å in mass-weighted distance, and give 0.58 eV to phonons, so the emission peaks at 1.38 eV. Of that relaxation, 0.08 eV is the correction for the cell's size, mostly for the ions' polarisation beyond it. The motion and its forces are only those within the cell. By the forces that set off that motion, the phonons' mean energy is 38 meV, and so the Huang–Rhys factor is 15. That makes the band 0.35 eV wide at half its height in the cold, and 0.44 eV at 300 K. The two states' parabolas cross 0.81 eV up, which is the classical barrier to capture without light. Any error in DD-RSH-CAM's gap passes into these energies. Stiff modes rule the phonons' mean energy, so the Huang–Rhys factor is a lower bound. This hybrid's light, as it's calculated here, wasn't checked against measurement.", "At a charge of +2 and +1 even the tetrahedra far from the defect turn, though they keep their bonds, so the energy there depends more than usual on the cell's size. That near the valence-band top, and at so high a charge, (+2/+1) may not lie in the gap at all, given the error of the correction for the cell's size. The search stops at a charge of −1, though the defect may have room for more electrons. So a level may be missing where the Fermi level is high. Runs beyond it were made, but some didn't settle or moved atoms too far out for this cell.", "No starting structure put a second hole into the first one's distortion, so a state with two may lie lower than any here, which would deepen its level or add one.", "The charge +1 is stable by only 0.06 eV, which is within this method's error, so it may not be stable at all.", "The search can miss holes that are trapped on separate anions, and the hybrid was given a further start for them only where its notes say so, on one choice of atoms. So a state with several holes may lie lower than any here, by some tenths of an eV or more, which would move or add levels on the valence band's side."]}, "run_times": ["HSE06 single point, with a search for lower states, in our DFT code, 2 runs (48 atoms): 176 to 606 s each on 8 vCPUs (AMD EPYC, Intel Xeon).", "HSE06 relaxation, with a search for lower states, in our DFT code, 8 runs (48 atoms): 354 to 2,714 s each on 8 vCPUs (AMD EPYC, Intel Xeon).", "HSE06 band edges of the host in our DFT code, 2 runs (6 atoms): 25 to 43 s each on 16 vCPUs (AMD EPYC).", "HSE06 relaxation of the host's own cell in our DFT code (6 atoms): 11 s on 8 vCPUs (AMD EPYC).", "DD-RSH-CAM single point, with a search for lower states, in our DFT code, 2 runs (48 atoms): 255 to 801 s each on 8 vCPUs (Intel Xeon).", "DD-RSH-CAM relaxation, with a search for lower states, in our DFT code, 8 runs (48 atoms): 592 to 4,554 s each on 8 vCPUs (AMD EPYC, Intel Xeon).", "DD-RSH-CAM band edges of the host in our DFT code, 2 runs (6 atoms): 38 to 57 s each on 16 vCPUs (AMD EPYC, Intel Xeon).", "DD-RSH-CAM relaxation of the host's own cell in our DFT code (6 atoms): 17 s on 8 vCPUs (AMD EPYC).", "HSE06 single point of a reference in our DFT code, 2 runs (2 to 3 atoms): 8 to 26 s each on 8 vCPUs (AMD EPYC).", "r²SCAN+rVV10 single point, with a search for lower states, in our DFT code, 3 runs (48 atoms): 71 to 112 s each on 8 vCPUs (AMD EPYC, Intel Xeon).", "r²SCAN+rVV10 single point of a reference in our DFT code, 2 runs (2 to 3 atoms): 3 to 6 s each on 8 vCPUs (AMD EPYC, Intel Xeon)."]}